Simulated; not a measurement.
{"material": "amorphous Zr₀.₈Ho₀.₂O₁.₉ on 4H-SiC", "family": "amorphous insulators on GaN and silicon carbide", "design": {"channel": "4H-SiC", "host": "Zr", "guest": "Ho", "share": 0.2, "nitrogen": 0}, "what": "one periodic stack of amorphous Zr₀.₈Ho₀.₂O₁.₉ and 4H-SiC(0001), with two interfaces", "formula": "Ho6Zr24C120H24O69Si120", "method": "Quenched from the melt with the learned potential PET-MAD, and partly relaxed in r²SCAN (our DFT code) with the channel's inner planes held. The barriers use this stack's line-up, HSE06 edges for the channel, and dielectric-dependent PBE0 edges for the vibrating glass. The channel is two mirrored halves, whose backs are capped with hydrogen and face each other across a gap.", "check_against_measurements": {"summary": "Barriers for holes were compared with 18 photoemission values from three groups, mostly of simple oxides on GaN. A change of insulator within one group's values was 0.63 eV off, against 1.03 eV for predicting no change, but among the metal oxides alone it was hardly better than predicting no change. Barriers for electrons failed the same check (1.6 eV off, no better than no change), and oxynitrides, the interface's own dipole and the other properties are unchecked.", "properties": {"barrier for holes": {"bar": "missed, with an error in a change of 0.63 eV, where 0.5 was allowed and predicting no change gives 1.03", "least_change_taken_as_resolved": "0.65 eV"}}, "failed": {"barrier for electrons": "an error in a change of 1.63 eV, against a bar of 0.50 and 1.60 for predicting no change"}}, "known_limit": "Against 12 measured cases on GaN and SiC, ten of this method's conduction edges were within about 0.8 eV, as often high as low. MgO's was about 3 eV too low, and that of an oxide of Al and Ti 1.5 eV too high. So a change in the barrier for electrons between insulators was no better than predicting none. Where our DFT code holds a lanthanide's 4f shell in the core, it uses pslibrary's PAW files with an added f projector. That projector was set by agreement with VASP, so a repeat in VASP isn't wholly independent.", "caveats": ["The learned potential treated Ho as Y. DFT has Ho with its 4f shell in the core, so the edges leave out any 4f levels.", "By our own rule, a cell is partly crystallised if its cations' strongest Bragg peak is over half a perfect crystal's. Glassy ones have 0.15 to 0.4 of it, and some lie between.", "The hybrid's gaps of these glasses can miss those of real films by about 2 eV either way. Silica's is 9.9 eV against a measured 8.9 (Afanas'ev and Stesmans, 2000), and MgO's barriers on GaN are 2.3 eV for holes and 0.1 for electrons, against a measured 1.2 and 2.8 (Supardan and colleagues, 2019)."], "quench_ps": 13.8, "partly_crystallised": false, "strongest_bragg_peak_of_the_cations": 0.399, "barriers_ev": {"electrons": 0.366, "holes": 2.173}, "r2scan_gap_at_one_k_point_ev": 2.786, "largest_force_left_ev_angstrom": 0.089, "structure_from_learned_potential": {"lattice_angstrom": [[9.228, 5.328, 0.0], [-9.228, 5.328, 0.0], [0.0, 0.0, 43.9]], "sites_fractional": [["Si", 0.9999, 0.5024, 0.6245], ["Si", 0.1654, 0.8367, 0.6245], ["Si", 0.9933, 0.0001, 0.6265], ["Si", 0.1685, 0.3354, 0.623], ["Si", 0.3267, 0.6691, 0.6223], ["Si", 0.3334, 0.169, 0.6253], ["Si", 0.4978, 0.5081, 0.6246], ["Si", 0.6631, 0.8366, 0.6245], ["Si", 0.4998, 0.0034, 0.6244], ["Si", 0.6678, 0.3404, 0.6247], ["Si", 0.836, 0.6705, 0.6256], ["Si", 0.834, 0.1685, 0.6244], ["C", 0.1607, 0.6689, 0.6091], ["C", 0.3339, 0.0032, 0.6102], ["C", 0.1646, 0.1653, 0.611], ["C", 0.3319, 0.5031, 0.6089], ["C", 0.498, 0.8366, 0.6097], ["C", 0.4996, 0.3384, 0.6111], ["C", 0.6682, 0.6712, 0.611], ["C", 0.8305, 0.0022, 0.61], ["C", 0.6675, 0.1714, 0.6109], ["C", 0.8338, 0.5029, 0.6103], ["C", 0.999, 0.8374, 0.6107], ["C", 0.9996, 0.3351, 0.6102], ["Si", 0.165, 0.6669, 0.5666], ["Si", 0.3334, 0.0004, 0.5671], ["Si", 0.1661, 0.1657, 0.5675], ["Si", 0.3333, 0.5003, 0.5665], ["Si", 0.4999, 0.8342, 0.5669], ["Si", 0.4999, 0.3342, 0.5675], ["Si", 0.6672, 0.6676, 0.5675], ["Si", 0.833, 0.0003, 0.5671], ["Si", 0.6668, 0.1675, 0.5673], ["Si", 0.8335, 0.5006, 0.5672], ["Si", 0.9997, 0.8342, 0.5675], ["Si", 0.9997, 0.3336, 0.567], ["C", 0.1667, 0.5, 0.5527], ["C", 0.3333, 0.8333, 0.5527], ["C", 0.1667, 1.0, 0.5527], ["C", 0.3333, 0.3333, 0.5527], ["C", 0.5, 0.6667, 0.5527], ["C", 0.5, 0.1667, 0.5527], ["C", 0.6667, 0.5, 0.5527], ["C", 0.8333, 0.8333, 0.5527], ["C", 0.6667, 1.0, 0.5527], ["C", 0.8333, 0.3333, 0.5527], ["C", 0.0, 0.6667, 0.5527], ["C", 0.0, 0.1667, 0.5527], ["Si", 0.1667, 0.5, 0.5095], ["Si", 0.3333, 0.8333, 0.5095], ["Si", 0.1667, 1.0, 0.5095], ["Si", 0.3333, 0.3333, 0.5095], ["Si", 0.5, 0.6667, 0.5095], ["Si", 0.5, 0.1667, 0.5095], ["Si", 0.6667, 0.5, 0.5095], ["Si", 0.8333, 0.8333, 0.5095], ["Si", 0.6667, 1.0, 0.5095], ["Si", 0.8333, 0.3333, 0.5095], ["Si", 0.0, 0.6667, 0.5095], ["Si", 0.0, 0.1667, 0.5095], ["C", 0.1667, 0.6667, 0.4952], ["C", 0.3333, 0.0, 0.4952], ["C", 0.1667, 0.1667, 0.4952], ["C", 0.3333, 0.5, 0.4952], ["C", 0.5, 0.8333, 0.4952], ["C", 0.5, 0.3333, 0.4952], ["C", 0.6667, 0.6667, 0.4952], ["C", 0.8333, 0.0, 0.4952], ["C", 0.6667, 0.1667, 0.4952], ["C", 0.8333, 0.5, 0.4952], ["C", 0.0, 0.8333, 0.4952], ["C", 0.0, 0.3333, 0.4952], ["Si", 0.1667, 0.6667, 0.4522], ["Si", 0.3333, 0.0, 0.4522], ["Si", 0.1667, 0.1667, 0.4522], ["Si", 0.3333, 0.5, 0.4522], ["Si", 0.5, 0.8333, 0.4522], ["Si", 0.5, 0.3333, 0.4522], ["Si", 0.6667, 0.6667, 0.4522], ["Si", 0.8333, 0.0, 0.4522], ["Si", 0.6667, 0.1667, 0.4522], ["Si", 0.8333, 0.5, 0.4522], ["Si", 0.0, 0.8333, 0.4522], ["Si", 0.0, 0.3333, 0.4522], ["C", 1.0, 0.5, 0.438], ["C", 0.1667, 0.8333, 0.438], ["C", 0.0, 0.0, 0.438], ["C", 0.1667, 0.3333, 0.438], ["C", 0.3333, 0.6667, 0.438], ["C", 0.3333, 0.1667, 0.438], ["C", 0.5, 0.5, 0.438], ["C", 0.6667, 0.8333, 0.438], ["C", 0.5, 1.0, 0.438], ["C", 0.6667, 0.3333, 0.438], ["C", 0.8333, 0.6667, 0.438], ["C", 0.8333, 0.1667, 0.438], ["Si", 1.0, 0.5, 0.3948], ["Si", 0.1667, 0.8333, 0.3948], ["Si", 0.0, 0.0, 0.3948], ["Si", 0.1667, 0.3333, 0.3948], ["Si", 0.3333, 0.6667, 0.3948], ["Si", 0.3333, 0.1667, 0.3948], ["Si", 0.5, 0.5, 0.3948], ["Si", 0.6667, 0.8333, 0.3948], ["Si", 0.5, 1.0, 0.3948], ["Si", 0.6667, 0.3333, 0.3948], ["Si", 0.8333, 0.6667, 0.3948], ["Si", 0.8333, 0.1667, 0.3948], ["C", 0.1667, 0.6667, 0.3805], ["C", 0.3333, 0.0, 0.3805], ["C", 0.1667, 0.1667, 0.3805], ["C", 0.3333, 0.5, 0.3805], ["C", 0.5, 0.8333, 0.3805], ["C", 0.5, 0.3333, 0.3805], ["C", 0.6667, 0.6667, 0.3805], ["C", 0.8333, 0.0, 0.3805], ["C", 0.6667, 0.1667, 0.3805], ["C", 0.8333, 0.5, 0.3805], ["C", 0.0, 0.8333, 0.3805], ["C", 0.0, 0.3333, 0.3805], ["H", 0.1667, 0.6667, 0.3561], ["H", 0.3333, 0.0, 0.3561], ["H", 0.1667, 0.1667, 0.3561], ["H", 0.3333, 0.5, 0.3561], ["H", 0.5, 0.8333, 0.3561], ["H", 0.5, 0.3333, 0.3561], ["H", 0.6667, 0.6667, 0.3561], ["H", 0.8333, 0.0, 0.3561], ["H", 0.6667, 0.1667, 0.3561], ["H", 0.8333, 0.5, 0.3561], ["H", 0.0, 0.8333, 0.3561], ["H", 0.0, 0.3333, 0.3561], ["Si", 0.0019, 0.5035, 0.9994], ["Si", 0.1687, 0.8363, 0.0004], ["Si", 0.0021, 0.003, 0.0005], ["Si", 0.1699, 0.3364, 0.9994], ["Si", 0.3342, 0.6684, 0.0001], ["Si", 0.3439, 0.1709, 0.9996], ["Si", 0.501, 0.5018, 0.0007], ["Si", 0.6709, 0.8367, 0.0006], ["Si", 0.5032, 0.0022, 0.9987], ["Si", 0.6689, 0.3369, 0.9999], ["Si", 0.8339, 0.6689, 0.9999], ["Si", 0.8376, 0.1696, 0.9995], ["C", 0.1673, 0.6687, 0.014], ["C", 0.3369, 0.0013, 0.0141], ["C", 0.1723, 0.1696, 0.013], ["C", 0.3332, 0.5018, 0.0145], ["C", 0.5022, 0.8356, 0.0136], ["C", 0.5043, 0.3365, 0.0148], ["C", 0.6689, 0.6696, 0.0147], ["C", 0.8364, 0.0038, 0.0145], ["C", 0.6696, 0.1689, 0.0132], ["C", 0.8358, 0.5023, 0.0138], ["C", 0.0015, 0.8358, 0.0141], ["C", 0.0024, 0.3366, 0.0136], ["Si", 0.1665, 0.6667, 0.0573], ["Si", 0.3342, 0.0002, 0.0572], ["Si", 0.168, 0.1674, 0.0569], ["Si", 0.333, 0.5002, 0.0573], ["Si", 0.5002, 0.8338, 0.0571], ["Si", 0.5007, 0.3337, 0.0575], ["Si", 0.6671, 0.6672, 0.0574], ["Si", 0.8338, 0.0007, 0.0575], ["Si", 0.667, 0.1669, 0.0569], ["Si", 0.8336, 0.5002, 0.0572], ["Si", 0.0001, 0.8337, 0.0573], ["Si", 0.0003, 0.334, 0.0571], ["C", 0.1667, 0.5, 0.0716], ["C", 0.3333, 0.8333, 0.0716], ["C", 0.1667, 1.0, 0.0716], ["C", 0.3333, 0.3333, 0.0716], ["C", 0.5, 0.6667, 0.0716], ["C", 0.5, 0.1667, 0.0716], ["C", 0.6667, 0.5, 0.0716], ["C", 0.8333, 0.8333, 0.0716], ["C", 0.6667, 1.0, 0.0716], ["C", 0.8333, 0.3333, 0.0716], ["C", 0.0, 0.6667, 0.0716], ["C", 0.0, 0.1667, 0.0716], ["Si", 0.1667, 0.5, 0.1147], ["Si", 0.3333, 0.8333, 0.1147], ["Si", 0.1667, 1.0, 0.1147], ["Si", 0.3333, 0.3333, 0.1147], ["Si", 0.5, 0.6667, 0.1147], ["Si", 0.5, 0.1667, 0.1147], ["Si", 0.6667, 0.5, 0.1147], ["Si", 0.8333, 0.8333, 0.1147], ["Si", 0.6667, 1.0, 0.1147], ["Si", 0.8333, 0.3333, 0.1147], ["Si", 0.0, 0.6667, 0.1147], ["Si", 0.0, 0.1667, 0.1147], ["C", 0.1667, 0.6667, 0.1291], ["C", 0.3333, 0.0, 0.1291], ["C", 0.1667, 0.1667, 0.1291], ["C", 0.3333, 0.5, 0.1291], ["C", 0.5, 0.8333, 0.1291], ["C", 0.5, 0.3333, 0.1291], ["C", 0.6667, 0.6667, 0.1291], ["C", 0.8333, 0.0, 0.1291], ["C", 0.6667, 0.1667, 0.1291], ["C", 0.8333, 0.5, 0.1291], ["C", 0.0, 0.8333, 0.1291], ["C", 0.0, 0.3333, 0.1291], ["Si", 0.1667, 0.6667, 0.1721], ["Si", 0.3333, 0.0, 0.1721], ["Si", 0.1667, 0.1667, 0.1721], ["Si", 0.3333, 0.5, 0.1721], ["Si", 0.5, 0.8333, 0.1721], ["Si", 0.5, 0.3333, 0.1721], ["Si", 0.6667, 0.6667, 0.1721], ["Si", 0.8333, 0.0, 0.1721], ["Si", 0.6667, 0.1667, 0.1721], ["Si", 0.8333, 0.5, 0.1721], ["Si", 0.0, 0.8333, 0.1721], ["Si", 0.0, 0.3333, 0.1721], ["C", 1.0, 0.5, 0.1863], ["C", 0.1667, 0.8333, 0.1863], ["C", 0.0, 0.0, 0.1863], ["C", 0.1667, 0.3333, 0.1863], ["C", 0.3333, 0.6667, 0.1863], ["C", 0.3333, 0.1667, 0.1863], ["C", 0.5, 0.5, 0.1863], ["C", 0.6667, 0.8333, 0.1863], ["C", 0.5, 1.0, 0.1863], ["C", 0.6667, 0.3333, 0.1863], ["C", 0.8333, 0.6667, 0.1863], ["C", 0.8333, 0.1667, 0.1863], ["Si", 1.0, 0.5, 0.2294], ["Si", 0.1667, 0.8333, 0.2294], ["Si", 0.0, 0.0, 0.2294], ["Si", 0.1667, 0.3333, 0.2294], ["Si", 0.3333, 0.6667, 0.2294], ["Si", 0.3333, 0.1667, 0.2294], ["Si", 0.5, 0.5, 0.2294], ["Si", 0.6667, 0.8333, 0.2294], ["Si", 0.5, 1.0, 0.2294], ["Si", 0.6667, 0.3333, 0.2294], ["Si", 0.8333, 0.6667, 0.2294], ["Si", 0.8333, 0.1667, 0.2294], ["C", 0.1667, 0.6667, 0.2438], ["C", 0.3333, 0.0, 0.2438], ["C", 0.1667, 0.1667, 0.2438], ["C", 0.3333, 0.5, 0.2438], ["C", 0.5, 0.8333, 0.2438], ["C", 0.5, 0.3333, 0.2438], ["C", 0.6667, 0.6667, 0.2438], ["C", 0.8333, 0.0, 0.2438], ["C", 0.6667, 0.1667, 0.2438], ["C", 0.8333, 0.5, 0.2438], ["C", 0.0, 0.8333, 0.2438], ["C", 0.0, 0.3333, 0.2438], ["H", 0.1667, 0.6667, 0.2682], ["H", 0.3333, 0.0, 0.2682], ["H", 0.1667, 0.1667, 0.2682], ["H", 0.3333, 0.5, 0.2682], ["H", 0.5, 0.8333, 0.2682], ["H", 0.5, 0.3333, 0.2682], ["H", 0.6667, 0.6667, 0.2682], ["H", 0.8333, 0.0, 0.2682], ["H", 0.6667, 0.1667, 0.2682], ["H", 0.8333, 0.5, 0.2682], ["H", 0.0, 0.8333, 0.2682], ["H", 0.0, 0.3333, 0.2682], ["Zr", 0.8416, 0.9926, 0.931], ["Zr", 0.9012, 0.5724, 0.697], ["O", 0.0459, 0.6726, 0.7293], ["O", 0.4764, 0.6193, 0.8634], ["O", 0.4959, 0.5035, 0.9646], ["O", 0.2034, 0.4897, 0.7176], ["O", 0.9272, 0.6537, 0.899], ["Zr", 0.976, 0.8266, 0.8741], ["O", 0.6804, 0.8452, 0.963], ["O", 0.3636, 0.8013, 0.8527], ["O", 0.9851, 0.3528, 0.8479], ["O", 0.9098, 0.1819, 0.9057], ["O", 0.3744, 0.7162, 0.9051], ["O", 0.6224, 0.7981, 0.7203], ["O", 0.4522, 0.5075, 0.7251], ["O", 0.344, 0.1699, 0.6628], ["O", 0.333, 0.6425, 0.7708], ["O", 0.6425, 0.2428, 0.8427], ["Zr", 0.2836, 0.4433, 0.7581], ["Ho", 0.3701, 0.0037, 0.8639], ["O", 0.4041, 0.1769, 0.9011], ["Zr", 0.8373, 0.2464, 0.7576], ["Zr", 0.2301, 0.7518, 0.7537], ["O", 0.5916, 0.8194, 0.8216], ["O", 0.7157, 0.5283, 0.7186], ["Zr", 0.1716, 0.0233, 0.8067], ["O", 0.3312, 0.6728, 0.9625], ["Zr", 0.2541, 0.5535, 0.869], ["O", 0.9948, 0.1688, 0.7178], ["O", 0.2694, 0.4608, 0.8242], ["O", 0.7501, 0.324, 0.9083], ["O", 0.9963, 0.9744, 0.9045], ["O", 0.1677, 0.3358, 0.6601], ["Zr", 0.5542, 0.1669, 0.9296], ["Zr", 0.788, 0.2202, 0.8691], ["O", 0.5037, 0.1758, 0.7115], ["O", 0.0498, 0.3798, 0.7723], ["O", 0.9809, 0.9314, 0.7826], ["O", 0.3653, 0.1695, 0.9626], ["Zr", 0.0592, 0.2817, 0.8137], ["Ho", 0.4237, 0.669, 0.6953], ["O", 0.4694, 0.4554, 0.7806], ["O", 0.7237, 0.0822, 0.7231], ["Zr", 0.2101, 0.7145, 0.9295], ["O", 0.5871, 0.4764, 0.8349], ["Zr", 0.7783, 0.5217, 0.9282], ["O", 0.17, 0.8383, 0.9626], ["O", 0.6742, 0.3489, 0.6631], ["O", 0.2048, 0.0306, 0.7215], ["Zr", 0.8039, 0.9603, 0.6947], ["Zr", 0.0458, 0.3517, 0.6912], ["Zr", 0.8145, 0.9258, 0.8131], ["O", 0.7065, 0.3035, 0.7772], ["Zr", 0.5665, 0.8531, 0.8675], ["O", 0.3741, 0.1677, 0.8247], ["Ho", 0.5169, 0.6597, 0.9326], ["O", 0.8345, 0.1684, 0.6631], ["O", 0.572, 0.044, 0.8923], ["O", 0.1436, 0.9054, 0.8445], ["O", 0.0425, 0.098, 0.8298], ["O", 0.9629, 0.9923, 0.6631], ["Zr", 0.6696, 0.1809, 0.6911], ["O", 0.6881, 0.8445, 0.9045], ["Zr", 0.3168, 0.9876, 0.6917], ["O", 0.669, 0.3384, 0.9619], ["O", 0.6102, 0.5195, 0.9096], ["O", 0.3519, 0.8426, 0.7177], ["Ho", 0.4989, 0.3699, 0.6935], ["O", 0.5077, 0.0187, 0.6626], ["O", 0.8631, 0.3609, 0.7131], ["O", 0.8507, 0.1711, 0.9615], ["O", 0.2619, 0.4027, 0.8934], ["O", 0.997, 0.4928, 0.6628], ["O", 0.9986, 0.0035, 0.9628], ["O", 0.7593, 0.036, 0.8513], ["O", 0.5095, 0.012, 0.9609], ["O", 0.8308, 0.6618, 0.9627], ["O", 0.1746, 0.8486, 0.6616], ["Zr", 0.6718, 0.6691, 0.742], ["Zr", 0.0247, 0.351, 0.9333], ["O", 0.6994, 0.7257, 0.7855], ["O", 0.1598, 0.3359, 0.9616], ["O", 0.2343, 0.9021, 0.7806], ["Zr", 0.0541, 0.0429, 0.7426], ["Ho", 0.4495, 0.3886, 0.8775], ["Ho", 0.1882, 0.0271, 0.9336], ["O", 0.0058, 0.5065, 0.9607], ["O", 0.1822, 0.2159, 0.7741], ["O", 0.8258, 0.8002, 0.846], ["O", 0.4906, 0.5198, 0.6617], ["Zr", 0.5729, 0.3156, 0.809], ["O", 0.3101, 0.6703, 0.6582], ["O", 0.2211, 0.8795, 0.9037], ["O", 0.8567, 0.1202, 0.7898], ["Zr", 0.5098, 0.6019, 0.8149], ["O", 0.6536, 0.8415, 0.6619], ["O", 0.8515, 0.6652, 0.6625], ["O", 0.8764, 0.8613, 0.7244], ["O", 0.1006, 0.5276, 0.9044]]}, "structure_after_r2scan": {"lattice_angstrom": [[9.228, 5.328, 0.0], [-9.228, 5.328, 0.0], [0.0, 0.0, 43.9]], "sites_fractional": [["Si", 0.0014, 0.4978, 0.6243], ["Si", 0.1663, 0.8331, 0.6246], ["Si", 0.9938, 0.9959, 0.6263], ["Si", 0.1698, 0.3328, 0.6233], ["Si", 0.3285, 0.6665, 0.6227], ["Si", 0.3332, 0.1633, 0.6258], ["Si", 0.4991, 0.5028, 0.6243], ["Si", 0.6633, 0.8316, 0.6238], ["Si", 0.5002, 0.9988, 0.6242], ["Si", 0.6694, 0.3355, 0.6247], ["Si", 0.837, 0.6663, 0.6254], ["Si", 0.8352, 0.1642, 0.6242], ["C", 0.1621, 0.6656, 0.6093], ["C", 0.3343, 0.9992, 0.6103], ["C", 0.1655, 0.1627, 0.6114], ["C", 0.3333, 0.5004, 0.6092], ["C", 0.4988, 0.8331, 0.6095], ["C", 0.5001, 0.3335, 0.6114], ["C", 0.6689, 0.6668, 0.6108], ["C", 0.831, 0.9981, 0.6099], ["C", 0.6683, 0.1673, 0.6109], ["C", 0.8348, 0.4991, 0.6103], ["C", 0.0001, 0.8339, 0.6108], ["C", 0.0009, 0.3314, 0.6102], ["Si", 0.1652, 0.6664, 0.5667], ["Si", 0.3333, 0.9998, 0.5672], ["Si", 0.1663, 0.1652, 0.5676], ["Si", 0.3334, 0.5, 0.5666], ["Si", 0.4998, 0.8336, 0.5668], ["Si", 0.4999, 0.3332, 0.5675], ["Si", 0.6674, 0.6668, 0.5673], ["Si", 0.833, 0.9996, 0.567], ["Si", 0.667, 0.1667, 0.5672], ["Si", 0.8337, 0.5, 0.5671], ["Si", 0.9999, 0.8336, 0.5675], ["Si", 1.0, 0.3329, 0.5669], ["C", 0.1667, 0.5, 0.5527], ["C", 0.3333, 0.8333, 0.5527], ["C", 0.1667, 1.0, 0.5527], ["C", 0.3333, 0.3333, 0.5527], ["C", 0.5, 0.6667, 0.5527], ["C", 0.5, 0.1667, 0.5527], ["C", 0.6667, 0.5, 0.5527], ["C", 0.8333, 0.8333, 0.5527], ["C", 0.6667, 1.0, 0.5527], ["C", 0.8333, 0.3333, 0.5527], ["C", 0.0, 0.6667, 0.5527], ["C", 0.0, 0.1667, 0.5527], ["Si", 0.1667, 0.5, 0.5095], ["Si", 0.3333, 0.8333, 0.5095], ["Si", 0.1667, 1.0, 0.5095], ["Si", 0.3333, 0.3333, 0.5095], ["Si", 0.5, 0.6667, 0.5095], ["Si", 0.5, 0.1667, 0.5095], ["Si", 0.6667, 0.5, 0.5095], ["Si", 0.8333, 0.8333, 0.5095], ["Si", 0.6667, 1.0, 0.5095], ["Si", 0.8333, 0.3333, 0.5095], ["Si", 0.0, 0.6667, 0.5095], ["Si", 0.0, 0.1667, 0.5095], ["C", 0.1667, 0.6667, 0.4952], ["C", 0.3333, 0.0, 0.4952], ["C", 0.1667, 0.1667, 0.4952], ["C", 0.3333, 0.5, 0.4952], ["C", 0.5, 0.8333, 0.4952], ["C", 0.5, 0.3333, 0.4952], ["C", 0.6667, 0.6667, 0.4952], ["C", 0.8333, 0.0, 0.4952], ["C", 0.6667, 0.1667, 0.4952], ["C", 0.8333, 0.5, 0.4952], ["C", 0.0, 0.8333, 0.4952], ["C", 0.0, 0.3333, 0.4952], ["Si", 0.1667, 0.6667, 0.4522], ["Si", 0.3333, 0.0, 0.4522], ["Si", 0.1667, 0.1667, 0.4522], ["Si", 0.3333, 0.5, 0.4522], ["Si", 0.5, 0.8333, 0.4522], ["Si", 0.5, 0.3333, 0.4522], ["Si", 0.6667, 0.6667, 0.4522], ["Si", 0.8333, 0.0, 0.4522], ["Si", 0.6667, 0.1667, 0.4522], ["Si", 0.8333, 0.5, 0.4522], ["Si", 0.0, 0.8333, 0.4522], ["Si", 0.0, 0.3333, 0.4522], ["C", 1.0, 0.5, 0.438], ["C", 0.1667, 0.8333, 0.438], ["C", 0.0, 0.0, 0.438], ["C", 0.1667, 0.3333, 0.438], ["C", 0.3333, 0.6667, 0.438], ["C", 0.3333, 0.1667, 0.438], ["C", 0.5, 0.5, 0.438], ["C", 0.6667, 0.8333, 0.438], ["C", 0.5, 1.0, 0.438], ["C", 0.6667, 0.3333, 0.438], ["C", 0.8333, 0.6667, 0.438], ["C", 0.8333, 0.1667, 0.438], ["Si", 1.0, 0.5, 0.3948], ["Si", 0.1667, 0.8333, 0.3948], ["Si", 0.0, 0.0, 0.3948], ["Si", 0.1667, 0.3333, 0.3948], ["Si", 0.3333, 0.6667, 0.3948], ["Si", 0.3333, 0.1667, 0.3948], ["Si", 0.5, 0.5, 0.3948], ["Si", 0.6667, 0.8333, 0.3948], ["Si", 0.5, 1.0, 0.3948], ["Si", 0.6667, 0.3333, 0.3948], ["Si", 0.8333, 0.6667, 0.3948], ["Si", 0.8333, 0.1667, 0.3948], ["C", 0.1667, 0.6667, 0.3805], ["C", 0.3333, 0.0, 0.3805], ["C", 0.1667, 0.1667, 0.3805], ["C", 0.3333, 0.5, 0.3805], ["C", 0.5, 0.8333, 0.3805], ["C", 0.5, 0.3333, 0.3805], ["C", 0.6667, 0.6667, 0.3805], ["C", 0.8333, 0.0, 0.3805], ["C", 0.6667, 0.1667, 0.3805], ["C", 0.8333, 0.5, 0.3805], ["C", 0.0, 0.8333, 0.3805], ["C", 0.0, 0.3333, 0.3805], ["H", 0.1667, 0.6667, 0.3561], ["H", 0.3333, 0.0, 0.3561], ["H", 0.1667, 0.1667, 0.3561], ["H", 0.3333, 0.5, 0.3561], ["H", 0.5, 0.8333, 0.3561], ["H", 0.5, 0.3333, 0.3561], ["H", 0.6667, 0.6667, 0.3561], ["H", 0.8333, 0.0, 0.3561], ["H", 0.6667, 0.1667, 0.3561], ["H", 0.8333, 0.5, 0.3561], ["H", 0.0, 0.8333, 0.3561], ["H", 0.0, 0.3333, 0.3561], ["Si", 0.9982, 0.5009, 0.9996], ["Si", 0.1677, 0.833, 0.9992], ["Si", 0.0024, 0.001, 0.0002], ["Si", 0.1654, 0.3334, 0.9992], ["Si", 0.3323, 0.6665, 0.9987], ["Si", 0.3386, 0.1694, 0.0002], ["Si", 0.4991, 0.499, 0.0002], ["Si", 0.6687, 0.8332, 0.0004], ["Si", 0.4998, 0.0002, 0.9992], ["Si", 0.6663, 0.3341, 0.0003], ["Si", 0.8328, 0.6678, 0.0006], ["Si", 0.8312, 0.1629, 0.9999], ["C", 0.166, 0.666, 0.0133], ["C", 0.3336, 0.9989, 0.0141], ["C", 0.1688, 0.1684, 0.0136], ["C", 0.3313, 0.5, 0.0137], ["C", 0.5001, 0.8331, 0.0132], ["C", 0.5022, 0.3347, 0.0149], ["C", 0.6666, 0.667, 0.0147], ["C", 0.8348, 0.9999, 0.0144], ["C", 0.6665, 0.1664, 0.0137], ["C", 0.8333, 0.5004, 0.0142], ["C", 0.0017, 0.834, 0.0139], ["C", 0.9977, 0.3331, 0.0135], ["Si", 0.1665, 0.6664, 0.0569], ["Si", 0.3333, 0.9995, 0.0571], ["Si", 0.1672, 0.1672, 0.057], ["Si", 0.3326, 0.4999, 0.0569], ["Si", 0.4997, 0.833, 0.0568], ["Si", 0.5005, 0.3336, 0.0574], ["Si", 0.6666, 0.6667, 0.0574], ["Si", 0.8336, 0.9999, 0.0574], ["Si", 0.6665, 0.1665, 0.0571], ["Si", 0.8332, 0.4998, 0.0573], ["Si", 0.0005, 0.8336, 0.0571], ["Si", 0.9994, 0.3333, 0.057], ["C", 0.1667, 0.5, 0.0716], ["C", 0.3333, 0.8333, 0.0716], ["C", 0.1667, 1.0, 0.0716], ["C", 0.3333, 0.3333, 0.0716], ["C", 0.5, 0.6667, 0.0716], ["C", 0.5, 0.1667, 0.0716], ["C", 0.6667, 0.5, 0.0716], ["C", 0.8333, 0.8333, 0.0716], ["C", 0.6667, 1.0, 0.0716], ["C", 0.8333, 0.3333, 0.0716], ["C", 0.0, 0.6667, 0.0716], ["C", 0.0, 0.1667, 0.0716], ["Si", 0.1667, 0.5, 0.1147], ["Si", 0.3333, 0.8333, 0.1147], ["Si", 0.1667, 1.0, 0.1147], ["Si", 0.3333, 0.3333, 0.1147], ["Si", 0.5, 0.6667, 0.1147], ["Si", 0.5, 0.1667, 0.1147], ["Si", 0.6667, 0.5, 0.1147], ["Si", 0.8333, 0.8333, 0.1147], ["Si", 0.6667, 1.0, 0.1147], ["Si", 0.8333, 0.3333, 0.1147], ["Si", 0.0, 0.6667, 0.1147], ["Si", 0.0, 0.1667, 0.1147], ["C", 0.1667, 0.6667, 0.1291], ["C", 0.3333, 0.0, 0.1291], ["C", 0.1667, 0.1667, 0.1291], ["C", 0.3333, 0.5, 0.1291], ["C", 0.5, 0.8333, 0.1291], ["C", 0.5, 0.3333, 0.1291], ["C", 0.6667, 0.6667, 0.1291], ["C", 0.8333, 0.0, 0.1291], ["C", 0.6667, 0.1667, 0.1291], ["C", 0.8333, 0.5, 0.1291], ["C", 0.0, 0.8333, 0.1291], ["C", 0.0, 0.3333, 0.1291], ["Si", 0.1667, 0.6667, 0.1721], ["Si", 0.3333, 0.0, 0.1721], ["Si", 0.1667, 0.1667, 0.1721], ["Si", 0.3333, 0.5, 0.1721], ["Si", 0.5, 0.8333, 0.1721], ["Si", 0.5, 0.3333, 0.1721], ["Si", 0.6667, 0.6667, 0.1721], ["Si", 0.8333, 0.0, 0.1721], ["Si", 0.6667, 0.1667, 0.1721], ["Si", 0.8333, 0.5, 0.1721], ["Si", 0.0, 0.8333, 0.1721], ["Si", 0.0, 0.3333, 0.1721], ["C", 1.0, 0.5, 0.1863], ["C", 0.1667, 0.8333, 0.1863], ["C", 0.0, 0.0, 0.1863], ["C", 0.1667, 0.3333, 0.1863], ["C", 0.3333, 0.6667, 0.1863], ["C", 0.3333, 0.1667, 0.1863], ["C", 0.5, 0.5, 0.1863], ["C", 0.6667, 0.8333, 0.1863], ["C", 0.5, 1.0, 0.1863], ["C", 0.6667, 0.3333, 0.1863], ["C", 0.8333, 0.6667, 0.1863], ["C", 0.8333, 0.1667, 0.1863], ["Si", 1.0, 0.5, 0.2294], ["Si", 0.1667, 0.8333, 0.2294], ["Si", 0.0, 0.0, 0.2294], ["Si", 0.1667, 0.3333, 0.2294], ["Si", 0.3333, 0.6667, 0.2294], ["Si", 0.3333, 0.1667, 0.2294], ["Si", 0.5, 0.5, 0.2294], ["Si", 0.6667, 0.8333, 0.2294], ["Si", 0.5, 1.0, 0.2294], ["Si", 0.6667, 0.3333, 0.2294], ["Si", 0.8333, 0.6667, 0.2294], ["Si", 0.8333, 0.1667, 0.2294], ["C", 0.1667, 0.6667, 0.2438], ["C", 0.3333, 0.0, 0.2438], ["C", 0.1667, 0.1667, 0.2438], ["C", 0.3333, 0.5, 0.2438], ["C", 0.5, 0.8333, 0.2438], ["C", 0.5, 0.3333, 0.2438], ["C", 0.6667, 0.6667, 0.2438], ["C", 0.8333, 0.0, 0.2438], ["C", 0.6667, 0.1667, 0.2438], ["C", 0.8333, 0.5, 0.2438], ["C", 0.0, 0.8333, 0.2438], ["C", 0.0, 0.3333, 0.2438], ["H", 0.1667, 0.6667, 0.2682], ["H", 0.3333, 0.0, 0.2682], ["H", 0.1667, 0.1667, 0.2682], ["H", 0.3333, 0.5, 0.2682], ["H", 0.5, 0.8333, 0.2682], ["H", 0.5, 0.3333, 0.2682], ["H", 0.6667, 0.6667, 0.2682], ["H", 0.8333, 0.0, 0.2682], ["H", 0.6667, 0.1667, 0.2682], ["H", 0.8333, 0.5, 0.2682], ["H", 0.0, 0.8333, 0.2682], ["H", 0.0, 0.3333, 0.2682], ["Zr", 0.8447, 0.972, 0.9301], ["Zr", 0.9004, 0.5582, 0.6952], ["O", 0.0493, 0.6469, 0.727], ["O", 0.4729, 0.5929, 0.8609], ["O", 0.497, 0.5015, 0.9639], ["O", 0.211, 0.488, 0.7197], ["O", 0.9813, 0.651, 0.9054], ["Zr", 0.0089, 0.8111, 0.8755], ["O", 0.6775, 0.8367, 0.9628], ["O", 0.4154, 0.8457, 0.8477], ["O", 0.0073, 0.3237, 0.849], ["O", 0.9141, 0.1586, 0.906], ["O", 0.3657, 0.6886, 0.9003], ["O", 0.6198, 0.7745, 0.719], ["O", 0.4522, 0.4796, 0.7238], ["O", 0.3437, 0.1588, 0.6633], ["O", 0.3614, 0.6049, 0.7744], ["O", 0.6476, 0.2323, 0.845], ["Zr", 0.2941, 0.4101, 0.7574], ["Ho", 0.4069, 0.0231, 0.8625], ["O", 0.4406, 0.1816, 0.9024], ["Zr", 0.8499, 0.2189, 0.7569], ["Zr", 0.2291, 0.6974, 0.7512], ["O", 0.6124, 0.7889, 0.8216], ["O", 0.7161, 0.5082, 0.7175], ["Zr", 0.1839, 0.9751, 0.8041], ["O", 0.3307, 0.6718, 0.9607], ["Zr", 0.2455, 0.4864, 0.8706], ["O", 0.0007, 0.1628, 0.7189], ["O", 0.273, 0.4162, 0.8236], ["O", 0.7881, 0.3222, 0.9112], ["O", 0.0002, 0.9464, 0.9048], ["O", 0.1718, 0.3361, 0.6607], ["Zr", 0.5832, 0.1604, 0.9294], ["Zr", 0.7978, 0.1969, 0.8682], ["O", 0.5055, 0.1593, 0.7114], ["O", 0.0585, 0.3567, 0.7726], ["O", 0.9924, 0.8967, 0.7806], ["O", 0.3521, 0.1703, 0.9636], ["Zr", 0.07, 0.245, 0.8126], ["Ho", 0.4289, 0.6426, 0.6928], ["O", 0.4803, 0.4158, 0.7795], ["O", 0.725, 0.0612, 0.7216], ["Zr", 0.2031, 0.6996, 0.9255], ["O", 0.5925, 0.4563, 0.8332], ["Zr", 0.8046, 0.521, 0.9318], ["O", 0.1719, 0.8316, 0.9613], ["O", 0.6781, 0.3402, 0.6632], ["O", 0.2074, 0.0144, 0.7226], ["Zr", 0.8021, 0.943, 0.6938], ["Zr", 0.0502, 0.3457, 0.6923], ["Zr", 0.8321, 0.8913, 0.8128], ["O", 0.7224, 0.2749, 0.7783], ["Zr", 0.5715, 0.8314, 0.8651], ["O", 0.3903, 0.1305, 0.8163], ["Ho", 0.5143, 0.657, 0.9331], ["O", 0.8377, 0.1613, 0.6628], ["O", 0.6006, 0.0415, 0.8935], ["O", 0.1727, 0.8949, 0.8451], ["O", 0.0548, 0.0617, 0.8275], ["O", 0.9637, 0.9853, 0.663], ["Zr", 0.6736, 0.1681, 0.691], ["O", 0.6882, 0.826, 0.9043], ["Zr", 0.3191, 0.9673, 0.693], ["O", 0.6737, 0.3363, 0.9622], ["O", 0.6504, 0.5322, 0.9099], ["O", 0.3529, 0.8188, 0.7182], ["Ho", 0.5013, 0.3506, 0.692], ["O", 0.5081, 0.0098, 0.6624], ["O", 0.8652, 0.3437, 0.713], ["O", 0.8305, 0.1527, 0.9618], ["O", 0.2849, 0.358, 0.8919], ["O", 0.9984, 0.4832, 0.6626], ["O", 0.0052, 0.0009, 0.9625], ["O", 0.7719, 0.0183, 0.8492], ["O", 0.5055, 0.0093, 0.9616], ["O", 0.8333, 0.6638, 0.9634], ["O", 0.1755, 0.8415, 0.6619], ["Zr", 0.6769, 0.6505, 0.7407], ["Zr", 0.9942, 0.329, 0.9352], ["O", 0.7079, 0.6959, 0.7842], ["O", 0.1456, 0.3309, 0.9618], ["O", 0.2243, 0.8341, 0.7802], ["Zr", 0.0527, 0.0235, 0.7428], ["Ho", 0.4973, 0.3941, 0.8787], ["Ho", 0.2002, 0.0216, 0.9336], ["O", 0.9932, 0.5016, 0.9608], ["O", 0.1878, 0.1909, 0.7733], ["O", 0.8603, 0.7744, 0.8456], ["O", 0.493, 0.5084, 0.6616], ["Zr", 0.5816, 0.2993, 0.8058], ["O", 0.3152, 0.6691, 0.6586], ["O", 0.2432, 0.8819, 0.9023], ["O", 0.8722, 0.0825, 0.786], ["Zr", 0.5044, 0.5729, 0.8127], ["O", 0.652, 0.8305, 0.6614], ["O", 0.8511, 0.6587, 0.6624], ["O", 0.8757, 0.8437, 0.7234], ["O", 0.1085, 0.4898, 0.9051]]}, "definitions": "The barrier for holes is the channel's valence edge less the insulator's, and that for electrons is the insulator's conduction edge less the channel's. By our own rule, the glass's valence edge passes over one filled level for every 20 anions, which in oxides usually puts it 0.2 to 0.7 eV under the highest, and with nitrogen can put it further. Its conduction edge passes over up to as many empty levels that are spread over fewer than ten atoms.", "run_times": ["r²SCAN and HSE06 on the channel's crystal in our DFT code (8 atoms): 8 s on 16 vCPUs (Intel Xeon).", "melt, quench and vibrations of the glass with PET-MAD, 6 runs (87 atoms): 1,401 to 1,498 s each on 4 vCPUs (AMD EPYC).", "r²SCAN relaxation of the glass in our DFT code, 6 runs (87 atoms): 111 to 267 s each on 16 vCPUs (AMD EPYC, Intel Xeon).", "levels of the glass in our DFT code, once with HSE06 and twice with dielectric-dependent PBE0, 6 runs (87 atoms): 180 to 390 s each on 16 vCPUs (AMD EPYC, Intel Xeon).", "melt and quench of the insulator on the channel with PET-MAD, 10 runs (267 atoms): 757 to 2,320 s each on 16 vCPUs (AMD EPYC, Intel Xeon).", "r²SCAN relaxation of the stack in our DFT code, 10 runs (363 atoms): 226 to 630 s each on 16 vCPUs (AMD EPYC, Intel Xeon)."]}